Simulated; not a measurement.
{"formula": "V12Co3Ni", "space_group": "Pmmm", "property": "magnetic ground state among collinear orders", "method": {"name": "r²SCAN", "program": "dft", "known_error": "On metals of V to Ni other than oxides and halides in our tests, it told rightly whether a magnet has a net moment or is an antiferromagnet in 82 of 96, made strong magnets' net moments 14% too large on average, and gave moments to 13 of 22 that have no magnetic order. Its competing phases and elements may have used any of our builds. Put on one zero, their energies agreed within 0.13 meV per atom in nine of ten, but about one magnetic run in fifty ended in another state."}, "notes": ["r²SCAN puts the magnetic metals Cr, Fe and Co too low in energy beside many of their compounds, so one that has been made can seem unstable, most of all where that element is among its competing phases."], "values": {"magnetic_order": "none", "kind_of_order_is_decided_in_this_method": true, "net_moment_μB_per_formula_unit": 0.0}, "structure": {"cell": {"a": 4.62, "b": 4.621, "c": 9.238}, "sites": [["V", "2m", 0, 0.2502, 0], ["V", "2n", 0, 0.2487, 0.5], ["V", "2s", 0.5, 0, 0.1248], ["V", "2s", 0.5, 0, 0.3744], ["V", "4x", 0.2496, 0.5, 0.2484], ["Co", "1f", 0.5, 0.5, 0], ["Co", "2q", 0, 0, 0.2505], ["Ni", "1h", 0.5, 0.5, 0.5]], "relaxed_in": "r²SCAN", "starting_structure": "a guess, made by putting other elements into another crystal's structure, and relaxing or resizing it with learned potentials"}, "ground_state": {"method": "r²SCAN", "program": "dft", "energy_above_hull_meV_per_atom": 2}, "notes_on_the_results": {"notes": ["No lower state came from starting with parallel or opposed spins."]}}